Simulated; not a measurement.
{"formula": "NiVO(PO4)2", "space_group": "Pnma", "property": "altermagnetism and spin splitting", "method": {"name": "r²SCAN+U (U = 2.4 eV on Ni and 1 eV on V)", "program": "dft", "known_error": "Its classing of a given order agreed with a second analysis for all 137 antiferromagnets in our tests, and r²SCAN overstated the largest splitting by 40% in the one metal that we set against photoemission (Yang et al., arXiv:2405.12575)."}, "notes": ["These values belong to the calculated collinear order, which may well not be the real one, and another order would have others.", "The remaining notes are on the crystal's structure and ground state.", "In our tests on oxides, the gap in r²SCAN with a U missed measured ones by 0.5 eV on average, and was about as often too wide as too narrow.", "r²SCAN+U can choose the wrong magnetic order, or give one to a crystal that really has none."], "caution": "Some of these results are doubtful; see the notes after them.", "structure": {"cell": {"a": 13.821, "b": 6.193, "c": 7.717}, "sites": [["Ni", "4a", 0, 0, 0], ["V", "4c", 0.1163, 0.25, 0.3419], ["P", "4c", 0.3104, 0.25, 0.4019], ["P", "4c", 0.4397, 0.25, 0.851], ["O", "4c", 0.0196, 0.25, 0.5129], ["O", "4c", 0.0519, 0.25, 0.1628], ["O", "4c", 0.2387, 0.25, 0.5563], ["O", "4c", 0.2381, 0.25, 0.2442], ["O", "4c", 0.4805, 0.25, 0.667], ["O", "8d", 0.1243, 0.5493, 0.375], ["O", "8d", 0.1301, 0.5451, 0.9001]], "relaxed_in": "r²SCAN+U (U = 2.4 eV on Ni and 1 eV on V)", "starting_structure": "a calculated one from the Materials Project"}, "values": {"is_altermagnet": true, "largest_spin_moment_within_a_sphere_μB": 1.74, "wave_type": "d", "mean_splitting_in_the_top_1_eV_of_filled_states_eV": 0.007, "mean_splitting_in_the_bottom_1_eV_of_empty_states_eV": 0.002, "largest_splitting_in_those_filled_states_eV": 0.084, "is_clearly_below_other_sorts_of_order": false, "best_other_order_less_best_altermagnet_meV_per_magnetic_atom": 0.4}, "ground_state": {"method": "r²SCAN+U", "program": "dft", "energy_above_hull_meV_per_atom": 120, "magnetic_order": "antiferromagnetic", "kind_of_order_is_decided_in_this_method": false}, "notes_on_the_results": {"notes": ["In the calculated order, spins are parallel out to 7.72 Å, and opposed in all of the Ni–Ni pairs at 7.91 Å and in none at 8.31 Å. The real crystal's pattern can be another.", "It is an altermagnet, of d-wave type. No translation or inversion takes one spin's atoms to the other's, but a twofold screw rotation does. So the two spins' bands are split, with a sign that changes across two surfaces through Γ. Of the orders that were searched, the best that isn't an altermagnet lies within 1 meV per Ni of it, which is too close to rank. That compares the best order of each sort on the structure and k-points of the search's rougher runs, and so leaves out what each gains by relaxing. The two oppose about the same shares of the near pairs of spins, so a list of orders by those shares may show them as one. An order that alternates from cell to cell is no altermagnet. For each of the 7 distinct ways to double the cell, the one that is most like this order was also run, with no atom moved from this order's own relaxed structure. The lowest of those, which alternates across the (100) planes, lies within 1 meV per Ni of it, which is too close to rank. The energy that is given for the best other order counts the lowest of the doubled cells too.", "The splittings leave out spin–orbit coupling, and are between each band and the same band of the other spin at its k-point. A mean splitting is over a mesh of 251 k-points that is skewed to keep off the planes where symmetry allows no splitting. The largest splitting found in the top 1 eV of the filled states is 0.084 eV, between −0.80 and −0.72 eV from the valence top, at a point near k = (0.25, 0.02, 0.3). Bands are paired in order of energy, which understates a splitting where they cross. Here k is in the reciprocal axes of the conventional cell.", "The remaining notes are on the crystal's structure and ground state.", "The magnetic order is undecided, since the lowest states are too close to rank with confidence."]}, "run_times": {"this_property": ["r²SCAN+U single point with band energies (52 atoms, 60 k-points, bands at 125 k-points, spin-polarised): 99 s on 16 vCPUs (AMD EPYC).", "r²SCAN+U single point, 8 runs (spin-polarised): from 29 s (52 atoms, 32 k-points) to 1.7 min (104 atoms, 16 k-points) on 16 vCPUs, summing to 9.1 min.", "Together these used 2.9 vCPU-hours."]}}